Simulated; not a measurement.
{"material": "amorphous SiO₂/largely crystalline HfO₂ with an oxide layer of 75% Eu and 25% Rb", "family": "dipole layers between amorphous silica and largely crystalline hafnia", "design": {"dopant": "Rb", "codopant": "Eu", "share": 75}, "added_cations_1e14_per_cm2": {"Eu": 5.44, "Rb": 1.81}, "method": "Learned potentials made this structure. NEP89 quenched the two films, and PET-MAD relaxed them, and then, with every mass set to 25 u, melted the middle of the stack at 5000 K, held it at 3200 K for 4.5 ps, cooled it to 1400 K in 9 ps and then to 100 K, and relaxed it. r²SCAN in VASP at 420 eV (PAW, Γ point, dipole correction) then relaxed it for up to 12 steps, towards 0.12 eV/Å. Atoms tagged 0 stayed where the potentials put them, and those tagged 2 moved as one body. A threshold shift is the vacuum step of a blank, which is the same stack with a layer of HfO₂, less this stack's. The learned potential is poor for open 4f shells, so it melted Y in place of Eu, and only the DFT relaxation tells the two apart. There Eu is trivalent, with its 4f electrons held in the core, so their levels are left out of the gap. Our DFT code has no PAW file of Eu, Gd or Yb with 4f in the core, so VASP calculated these cells. The undoped ones are our DFT code's.", "check_against_measurements": "This method missed its check: for six elements, differences between mean shifts were 0.32 V off, where 0.25 was allowed and predicting no change gives 0.44. That supports a large change's direction, and not its size. The other quantities are unchecked. No measured shift was compared for Eu. No measured shift was compared for Rb.", "limits": "There is no silicon channel, gate metal or fixed charge, and the layer was put at the interface by hand. The potentials have no explicit long-range electrostatics. PET-MAD's energies favour large dipoles more than r²SCAN's do, so it probably exaggerates differences between layers. The slab's free faces can set its gap. The melt's height is fixed by an assumed volume for each oxide, which the added thickness mostly repeats.", "note": "This is one small glass. Its step scatters from glass to glass by 0.6 to 1.2 V, depending on the layer, so only the mean of many is a prediction. A state's shares are of its weight inside VASP's PAW spheres, and another division would give other shares.", "zero_of_the_shifts": "The blank only adds HfO₂ to HfO₂, which should shift nothing, yet its vacuum step lies 0.26 ± 0.05 V from that of the stack with no layer, for an unknown cause. So the zero of these shifts is unsure by about that much, and those from the blank were mostly more negative than the measured ones.", "threshold_shift_of_all_cells_V": {"mean": -0.809, "standard_error": 0.083, "cells": 127, "mean_from_the_stack_with_no_layer": -0.547}, "r2SCAN": {"vacuum_step_hafnia_less_silica_eV": -0.459, "slab_gap_eV": 4.181, "highest_filled_state_shares": {"Si": 0.0, "O": 0.92, "Hf": 0.06, "Rb": 0.0, "Eu": 0.02}, "lowest_empty_state_shares": {"Si": 0.0, "O": 0.15, "Hf": 0.85, "Rb": 0.0, "Eu": 0.0}, "threshold_shift_V": -1.624, "largest_force_left_eV_per_angstrom": 0.154, "dopants": {"Eu": {"effective_coordination_number": 5.02, "oxygen_bond_angstrom": 2.278, "share_of_its_oxygens_on_Si": 0.52, "share_of_its_oxygens_on_Hf": 0.44}, "Rb": {"effective_coordination_number": 6.4, "oxygen_bond_angstrom": 2.938, "share_of_its_oxygens_on_Si": 0.5, "share_of_its_oxygens_on_Hf": 0.57}}, "Si_O_Si_bridges": 44, "oxygens_on_one_Si": 9, "O_O_bonds": 0}, "structure_from_the_learned_potentials": {"cell_angstrom": [10.5, 10.5, 29.0], "elements": "Si Si Si O O Si O Si O O O O O Si O Si O Si O O O Si O O Si O O O O O Si Si Si O Si Si O Si O O O O Si O Si O O O O O Si Si O O O Si Si O O O Si O O Si O O O O O O O O Hf O O O Hf O O O O O O O O O O O Hf Hf O O O O Hf O Hf Hf Hf Hf Hf O O O O Hf O Hf O Hf Hf O O O O Hf O O Hf O Hf Hf Hf O O Hf Hf O Hf Hf O O O O Hf O O O O O O O O O O O Rb Eu O Eu Eu O Eu O Eu O Eu Rb O O O O", "tags": "100000100111101010100010000011111100110000011010001111111110111101101000122212212212222111111221112121211212122211211122211221112212212111221221111111111111111111", "positions_angstrom": [[3.238, 5.137, 11.209], [4.351, 6.326, 8.782], [2.448, 8.462, 7.933], [2.838, 4.144, 6.093], [7.627, 9.33, 5.235], [5.653, 1.527, 7.682], [4.891, 1.047, 8.984], [7.677, 0.293, 5.929], [6.146, 0.677, 6.363], [0.743, 7.16, 13.005], [6.943, 4.4, 11.54], [3.949, 6.3, 10.336], [9.347, 8.665, 11.976], [7.079, 5.138, 6.035], [0.084, 0.295, 11.207], [1.261, 4.443, 6.343], [1.209, 2.223, 9.51], [0.442, 7.311, 6.284], [5.03, 9.951, 10.761], [1.574, 8.473, 6.549], [0.241, 3.421, 5.541], [9.214, 2.897, 5.858], [8.966, 6.02, 12.29], [8.537, 1.519, 5.199], [8.112, 7.9, 5.865], [5.745, 7.101, 8.623], [7.882, 7.853, 7.486], [10.353, 6.924, 7.734], [9.907, 3.918, 10.232], [6.573, 2.487, 15.914], [10.461, 7.797, 9.139], [9.201, 10.024, 10.717], [7.483, 6.022, 11.545], [0.048, 6.837, 10.431], [7.291, 6.694, 8.475], [4.309, 4.074, 6.771], [5.762, 10.134, 13.229], [5.661, 3.473, 12.149], [3.362, 9.729, 8.281], [4.557, 2.524, 7.084], [8.149, 4.062, 5.474], [8.451, 0.153, 7.347], [8.473, 1.536, 8.216], [9.383, 8.989, 9.457], [3.919, 10.477, 9.652], [7.405, 5.312, 7.627], [1.406, 8.508, 9.152], [3.285, 7.091, 7.847], [7.002, 2.208, 8.285], [9.685, 7.836, 5.431], [6.059, 0.223, 11.782], [10.063, 7.182, 11.925], [7.818, 6.432, 9.979], [1.945, 4.602, 10.426], [4.289, 9.104, 16.94], [5.189, 3.011, 15.192], [1.347, 1.338, 10.875], [8.849, 1.062, 9.718], [4.359, 1.664, 14.926], [4.376, 4.826, 8.206], [2.054, 6.579, 13.806], [7.684, 10.34, 11.49], [1.562, 5.394, 14.779], [0.832, 3.827, 9.487], [0.984, 4.418, 7.962], [2.678, 0.416, 10.589], [1.474, 2.247, 12.182], [9.368, 2.627, 7.456], [4.427, 4.157, 16.025], [7.318, 6.586, 5.301], [1.026, 5.926, 5.705], [5.529, 4.662, 5.846], [7.161, 9.369, 19.662], [3.833, 6.19, 21.979], [6.32, 0.943, 23.738], [3.833, 9.689, 21.98], [5.939, 2.296, 19.251], [6.362, 6.19, 21.781], [1.115, 6.186, 21.802], [5.267, 8.743, 19.63], [6.319, 4.441, 23.735], [3.52, 0.936, 23.799], [7.579, 1.075, 19.646], [8.76, 7.937, 23.801], [1.074, 4.436, 23.758], [6.32, 7.946, 23.731], [9.089, 2.683, 21.987], [4.895, 0.896, 20.248], [0.832, 9.826, 19.66], [9.061, 9.489, 16.407], [7.52, 9.498, 17.715], [9.798, 4.341, 20.198], [7.427, 3.819, 19.236], [6.362, 9.697, 21.777], [2.372, 6.187, 23.382], [5.123, 1.078, 17.839], [8.507, 5.731, 19.31], [4.011, 10.076, 18.779], [10.207, 0.934, 22.281], [9.473, 6.287, 16.258], [7.613, 9.688, 23.366], [2.399, 0.65, 19.548], [1.116, 9.688, 21.801], [2.021, 2.701, 18.026], [4.478, 3.609, 19.711], [2.371, 2.685, 23.381], [10.293, 6.004, 18.246], [10.204, 4.434, 22.284], [0.128, 7.957, 20.176], [7.612, 6.187, 23.368], [2.371, 9.687, 23.382], [9.089, 9.685, 21.985], [10.317, 10.201, 18.005], [9.526, 4.605, 15.264], [6.364, 2.686, 21.779], [9.068, 2.514, 19.518], [6.58, 7.037, 12.337], [10.295, 1.042, 20.248], [7.612, 2.684, 23.368], [3.52, 7.937, 23.798], [4.951, 4.439, 22.262], [2.613, 2.884, 19.916], [1.397, 6.533, 19.304], [1.117, 2.681, 21.799], [3.835, 2.688, 21.983], [2.293, 8.346, 16.586], [0.848, 1.312, 16.927], [9.155, 2.682, 13.293], [4.95, 7.941, 22.26], [4.952, 0.939, 22.261], [7.935, 5.923, 17.434], [1.076, 7.938, 23.759], [8.758, 4.434, 23.799], [2.072, 4.751, 19.798], [10.205, 7.937, 22.284], [2.403, 6.408, 17.494], [1.211, 2.706, 15.461], [9.907, 0.672, 15.627], [1.076, 0.938, 23.758], [8.762, 0.933, 23.8], [8.502, 7.738, 15.23], [9.09, 6.186, 21.989], [3.519, 4.438, 23.796], [7.619, 10.187, 15.108], [9.624, 2.475, 17.646], [4.303, 3.912, 11.424], [2.588, 0.029, 13.627], [5.649, 0.178, 15.886], [2.071, 10.335, 16.471], [7.536, 8.699, 13.476], [0.586, 3.644, 13.66], [2.318, 8.586, 18.83], [2.398, 4.331, 16.59], [2.739, 7.754, 14.657], [8.567, 2.695, 11.308], [2.9, 5.782, 12.648], [8.681, 2.561, 15.514], [5.335, 6.506, 17.674], [5.658, 3.658, 13.722], [0.239, 8.036, 16.405], [6.128, 1.929, 11.685], [7.908, 7.572, 19.83]]}, "structure_after_r2SCAN": {"cell_angstrom": [10.5, 10.5, 29.0], "elements": "Si Si Si O O Si O Si O O O O O Si O Si O Si O O O Si O O Si O O O O O Si Si Si O Si Si O Si O O O O Si O Si O O O O O Si Si O O O Si Si O O O Si O O Si O O O O O O O O Hf O O O Hf O O O O O O O O O O O Hf Hf O O O O Hf O Hf Hf Hf Hf Hf O O O O Hf O Hf O Hf Hf O O O O Hf O O Hf O Hf Hf Hf O O Hf Hf O Hf Hf O O O O Hf O O O O O O O O O O O Rb Eu O Eu Eu O Eu O Eu O Eu Rb O O O O", "tags": "100000100111101010100010000011111100110000011010001111111110111101101000122212212212222111111221112121211212122211211122211221112212212111221221111111111111111111", "positions_angstrom": [[3.238, 5.01, 11.171], [4.351, 6.326, 8.782], [2.448, 8.462, 7.933], [2.838, 4.144, 6.093], [7.627, 9.33, 5.235], [5.653, 1.527, 7.682], [4.921, 1.02, 8.983], [7.677, 0.293, 5.929], [6.146, 0.677, 6.363], [0.828, 7.066, 12.947], [6.959, 4.336, 11.47], [3.916, 6.243, 10.344], [9.441, 8.607, 11.935], [7.079, 5.138, 6.035], [0.142, 0.209, 11.117], [1.261, 4.443, 6.343], [1.192, 2.149, 9.412], [0.442, 7.311, 6.284], [5.076, 9.88, 10.731], [1.574, 8.473, 6.549], [0.241, 3.421, 5.541], [9.214, 2.897, 5.858], [8.98, 5.979, 12.258], [8.537, 1.519, 5.199], [8.112, 7.9, 5.865], [5.745, 7.101, 8.623], [7.882, 7.853, 7.486], [10.353, 6.924, 7.734], [9.914, 3.887, 10.177], [6.584, 2.259, 15.705], [10.48, 7.758, 9.141], [9.239, 9.96, 10.685], [7.487, 5.951, 11.515], [0.093, 6.763, 10.399], [7.291, 6.694, 8.475], [4.309, 4.074, 6.771], [5.869, 10.037, 13.209], [5.678, 3.399, 12.068], [3.362, 9.729, 8.281], [4.557, 2.524, 7.084], [8.149, 4.062, 5.474], [8.451, 0.153, 7.347], [8.473, 1.536, 8.216], [9.373, 8.92, 9.427], [3.966, 10.435, 9.643], [7.405, 5.312, 7.627], [1.412, 8.496, 9.156], [3.285, 7.091, 7.847], [7.002, 2.208, 8.285], [9.685, 7.836, 5.431], [6.117, 0.136, 11.756], [10.12, 7.105, 11.898], [7.828, 6.413, 9.967], [1.969, 4.502, 10.359], [4.56, 8.729, 16.835], [5.214, 2.872, 15.043], [1.374, 1.27, 10.778], [8.873, 1.003, 9.683], [4.335, 1.579, 14.666], [4.376, 4.826, 8.206], [2.07, 6.409, 13.804], [7.729, 10.257, 11.438], [1.434, 5.373, 14.882], [0.835, 3.761, 9.448], [0.984, 4.418, 7.962], [2.72, 0.369, 10.548], [1.548, 2.181, 12.062], [9.368, 2.627, 7.456], [4.473, 3.968, 15.953], [7.318, 6.586, 5.301], [1.026, 5.926, 5.705], [5.529, 4.662, 5.846], [7.483, 8.867, 19.583], [4.106, 5.708, 21.79], [6.594, 0.462, 23.549], [4.106, 9.208, 21.792], [6.24, 1.881, 19.146], [6.636, 5.709, 21.592], [1.389, 5.704, 21.613], [5.577, 8.281, 19.462], [6.593, 3.96, 23.546], [3.794, 0.454, 23.61], [7.866, 0.659, 19.478], [9.033, 7.456, 23.612], [1.348, 3.955, 23.569], [6.594, 7.465, 23.542], [9.363, 2.201, 21.798], [5.258, 0.411, 20.095], [1.147, 9.432, 19.505], [9.372, 9.131, 16.314], [8.012, 8.97, 17.725], [10.118, 3.874, 20.012], [7.722, 3.396, 19.061], [6.635, 9.215, 21.588], [2.645, 5.706, 23.193], [5.348, 0.733, 17.724], [8.836, 5.283, 19.13], [4.33, 9.663, 18.695], [10.481, 0.453, 22.092], [9.778, 5.948, 16.08], [7.886, 9.206, 23.177], [2.735, 0.244, 19.544], [1.39, 9.206, 21.612], [2.295, 2.162, 17.911], [4.76, 3.162, 19.631], [2.645, 2.204, 23.192], [10.662, 5.54, 18.024], [10.478, 3.953, 22.095], [0.407, 7.534, 19.978], [7.886, 5.706, 23.179], [2.645, 9.206, 23.193], [9.363, 9.204, 21.796], [10.716, 9.855, 17.812], [9.569, 4.233, 15.162], [6.638, 2.204, 21.59], [9.349, 2.059, 19.36], [6.556, 6.924, 12.325], [10.564, 0.588, 20.077], [7.886, 2.203, 23.179], [3.793, 7.456, 23.609], [5.224, 3.958, 22.073], [2.887, 2.422, 19.776], [1.699, 6.154, 19.145], [1.39, 2.2, 21.61], [4.109, 2.207, 21.794], [2.582, 8.059, 16.475], [1.115, 0.944, 16.706], [9.281, 2.368, 13.227], [5.224, 7.459, 22.071], [5.226, 0.458, 22.072], [8.274, 5.608, 17.297], [1.349, 7.457, 23.57], [9.032, 3.953, 23.61], [2.362, 4.308, 19.401], [10.479, 7.456, 22.095], [2.737, 6.187, 17.401], [1.367, 2.47, 15.37], [10.228, 0.233, 15.387], [1.35, 0.457, 23.57], [9.036, 0.452, 23.611], [8.792, 7.47, 15.105], [9.363, 5.705, 21.8], [3.792, 3.957, 23.608], [7.76, 10.002, 15.207], [9.871, 2.01, 17.485], [4.342, 3.815, 11.3], [2.409, -0.177, 13.49], [5.572, -0.018, 15.628], [2.446, 10.053, 16.273], [7.661, 8.541, 13.488], [0.68, 3.51, 13.633], [2.639, 8.271, 18.713], [2.458, 4.049, 16.713], [2.946, 7.537, 14.519], [8.592, 2.608, 11.285], [2.815, 5.45, 12.68], [8.766, 2.076, 15.413], [5.648, 6.125, 17.496], [5.675, 3.638, 13.629], [0.528, 7.717, 16.309], [6.143, 1.838, 11.658], [8.176, 7.057, 19.755]]}, "run_times": ["melt and quench of 2 cells with the learned potential PET-MAD, 64 runs (162 atoms): 2,958 to 5,435 s each on 4 vCPUs (AMD EPYC, Intel Xeon).", "r²SCAN relaxation in VASP, 127 runs (162 atoms): 1,085 to 6,194 s each on 16 vCPUs (AMD EPYC, Intel Xeon).", "HSE06 single point in VASP, 4 runs (162 atoms): 1,265 to 1,934 s each on 16 vCPUs (AMD EPYC, Intel Xeon)."]}